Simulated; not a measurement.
{"formula": "C20H12N4S4", "space_group": "P-1", "property": "Bader charges", "method": {"name": "r²SCAN+rVV10, with Bader's analysis of the density", "program": "our DFT code", "known_error": "In our tests on over 100 crystals, our DFT code's and VASP's mean charges of an element differed by 0.01 e in the median, and by about 0.3 e at most, in perchlorates, where our DFT code's match a calculation with all the electrons."}, "notes": ["Sites are numbered by element in the order of the structure's list, and are given only where an element's atoms differ by 0.05 e or more.", "A Bader charge is not an oxidation state: in a salt it's usually smaller, and in an alloy it also counts how the atoms share the space.", "Our own script averages the atoms' charges, and gives any maximum of the density on a bond between two like atoms of a non-metal or metalloid to those atoms.", "The remaining notes are on the crystal's structure and ground state.", "In a crystal of molecules, the gap in r²SCAN+rVV10 was typically 35 to 45% narrower than by G₀W₀ in our tests."], "values": {"mean_charges_e": {"C": 0.18, "H": 0.08, "N": -1.28, "S": 0.13}, "charges_of_unlike_sites_e": {"C1": 0.46, "C2": 0.0, "C3": 0.49, "C4": -0.03, "C5": -0.02, "C6": -0.02, "C7": 0.48, "C8": 0.02, "C9": -0.01, "C10": 0.44, "C11": -0.01, "C12": 0.45, "C13": 0.02, "C14": -0.02, "C15": -0.03, "C16": 0.45, "C17": -0.02, "C18": 0.47, "C19": 0.48, "C20": 0.0, "H1": 0.1, "H2": 0.07, "H3": 0.07, "H4": 0.06, "H5": 0.1, "H6": 0.06, "H7": 0.08, "H8": 0.08, "H9": 0.07, "H10": 0.09, "H11": 0.11, "H12": 0.08}, "mean_basin_volumes_Å3": {"C": 10.3, "H": 6.8, "N": 15.5, "S": 25.7}}, "structure": {"cell": {"a": 8.605, "b": 9.628, "c": 11.373, "alpha": 98.8, "beta": 96.46, "gamma": 89.79}, "sites": [["C", "2i", 0.0129, 0.2055, 0.4899], ["C", "2i", 0.0171, 0.4454, 0.275], ["C", "2i", 0.0395, 0.303, 0.2787], ["C", "2i", 0.0479, 0.8856, 0.3369], ["C", "2i", 0.0642, 0.1497, 0.5941], ["C", "2i", 0.07, 0.5167, 0.8255], ["C", "2i", 0.1, 0.7605, 0.9034], ["C", "2i", 0.129, 0.6209, 0.9169], ["C", "2i", 0.2051, 0.864, 0.3723], ["C", "2i", 0.2427, 0.8124, 0.4796], ["C", "2i", 0.3249, 0.1443, 0.8863], ["C", "2i", 0.3608, 0.874, 0.0574], ["C", "2i", 0.3665, 0.5482, 0.5928], ["C", "2i", 0.3867, 0.4476, 0.6677], ["C", "2i", 0.4065, 0.0432, 0.8183], ["C", "2i", 0.4095, 0.2303, 0.9816], ["C", "2i", 0.4333, 0.9676, 0.1539], ["C", "2i", 0.4355, 0.3957, 0.2018], ["C", "2i", 0.4492, 0.6751, 0.6273], ["C", "2i", 0.4878, 0.475, 0.7732], ["H", "2i", 0.0153, 0.9333, 0.2573], ["H", "2i", 0.0654, 0.5237, 0.3488], ["H", "2i", 0.09, 0.4068, 0.8327], ["H", "2i", 0.1874, 0.1312, 0.6174], ["H", "2i", 0.1955, 0.5955, 0.997], ["H", "2i", 0.1988, 0.1516, 0.8711], ["H", "2i", 0.2959, 0.8897, 0.3203], ["H", "2i", 0.2904, 0.5282, 0.5095], ["H", "2i", 0.3242, 0.3481, 0.6439], ["H", "2i", 0.3452, 0.9693, 0.7466], ["H", "2i", 0.3685, 0.0502, 0.2021], ["H", "2i", 0.4948, 0.6003, 0.165], ["N", "2i", 0.0179, 0.7991, 0.8077], ["N", "2i", 0.1368, 0.7775, 0.5473], ["N", "2i", 0.4365, 0.7764, 0.991], ["N", "2i", 0.4531, 0.2974, 0.2728], ["S", "2i", 0.1573, 0.2502, 0.4029], ["S", "2i", 0.1579, 0.8992, 0.0219], ["S", "2i", 0.302, 0.3548, 0.0697], ["S", "2i", 0.4435, 0.8078, 0.5344]], "relaxed_in": "r²SCAN+rVV10", "starting_structure": "a measured one from the Crystallography Open Database"}, "ground_state": {"method": "r²SCAN+rVV10", "program": "our DFT code", "energy_above_hull_meV_per_atom": 270, "magnetic_order": "none"}, "notes_on_the_results": {"notes": ["The basins leave out 2% of the cell, where the density is under 0.001 electrons per bohr³."]}, "run_times": {"this_property": ["Our DFT code, r²SCAN+rVV10 single point with Bader charges (80 atoms, 48 k-points): 30 s on 16 vCPUs (AMD EPYC)."]}}